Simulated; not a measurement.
{"formula": "Sr2PdO4", "space_group": "I4/mmm", "property": "optical response and colour of a metal", "method": {"name": "r²SCAN", "program": "dft", "known_error": "In our tests on 21 metals, its reflectance near 633 nm missed the measured one by 4 percentage points in the median, but by 19 to 28 in copper, TiN and AuAl₂, and in an earlier test by 38 in VN."}, "notes": ["The spectrum is that of independent particles, without local fields or spin–orbit coupling. The free electrons' damping isn't calculated, but taken as 0.1 eV. The transitions between bands are smeared by 0.1 eV, and their lifetimes, which would smooth peaks and dips, are left out.", "A reflectance is a flat surface's at normal incidence, and the colour is that of its mirror reflection in daylight. They and ε are means over polarisations. The film is free-standing and has that mean ε, and the sunlight is AM1.5G. The sphere is far smaller than the wavelength, and a value for a range is a mean over photon energy. The dip is the lowest clear local minimum from 390 to 750 nm, and its place is only rough.", "The lowest plasmon is taken as the first energy at which ε₁ rises through zero with an ε₂ under 2, or under 5 if that zero is sharp. The strongest peak of energy loss can lie far higher. Over 8 eV ε₁ often grazes zero, so the plasmon can be many eV wide, and another zero could have counted. Its energy hasn't been tested against measurement."], "structure": {"cell": {"a": 3.944, "c": 12.483}, "sites": [["Sr", "4e", 0, 0, 0.357], ["Pd", "2a", 0, 0, 0], ["O", "4c", 0, 0.5, 0], ["O", "4e", 0, 0, 0.162]], "relaxed_in": "r²SCAN", "starting_structure": "a calculated one from the Alexandria database"}, "values": {"unscreened_plasma_energy_of_free_electrons_eV": 2.22, "least_unscreened_plasma_energy_over_polarisations_eV": 0.23, "polarisation_of_plasmon_and_onset": "across c", "lowest_plasmon_eV": 11.32, "interband_onset_eV": null, "reflectance_percent": {"450 nm": 14, "550 nm": 19, "633 nm": 26, "650 nm": 27}, "permittivity_at_633_nm": {"ε1": 2.3, "ε2": 3.2}, "dip_in_reflectance": {"wavelength_nm": 510, "reflectance_percent": 11}, "interband_ε2": {"0.5 eV": 1.3, "0.75 eV": 2.8, "1 eV": 9.1, "1.25 eV": 3.3, "1.5 eV": 6.3, "2 eV": 3.0, "3 eV": 2.3, "5 eV": 5.1}, "colour_CIELAB": {"L*": 51, "a*": 13, "b*": 11, "C*": 17}, "sunlight_absorbed_by_an_opaque_piece_percent": 73, "daylight_through_a_10_nm_film_percent": 77, "width_of_hyperbolic_range_eV": 0.35, "absorption_of_a_small_sphere_in_water_um2_per_um3": {"400 to 700 nm": 13, "700 to 1350 nm": 11}, "mean_interband_ε2_from_800_to_2500_nm": 4.6}, "ground_state": {"method": "r²SCAN", "program": "dft", "energy_above_hull_meV_per_atom": 50, "magnetic_order": "none"}, "notes_on_the_results": {"notes": ["The free electrons' plasma energy is 2.22 eV (2.7 across c and 0.2 along c). The plasmon is given for light polarised across c, where the crystal conducts best. That polarisation's ε₁ first rises through zero at 0.74 eV, but with an ε₂ of 5.0 that is too damped to count as a plasmon. The lowest zero that is sharp, or has little loss, is the plasmon at 11.32 eV. By axis, the lowest plasmons are: none under 8 eV (a zero at 0.74 eV is too damped) across c and 5.62 eV along c.", "Up to 8 eV, the mean ε₂ of the transitions between bands has 5 peaks, of which the lowest in energy and the most prominent are 9.1 at 1.0 eV, 6.9 at 1.6 eV, 8.7 at 3.8 eV and 5.0 at 5.0 eV. For light polarised across c, the ε₂ of the transitions between bands is already over 1 at 0.3 eV, the lowest energy that is looked at, so no onset is given. But it falls under 1 higher up. Counting only energies below 5 eV, it stays there longest from 2.39 eV, and that stretch ends at 3.34 eV. A clear window, in which it stays under 1 just above the plasmon, is looked for only where the plasmon lies under 5 eV.", "At 633 nm, by axis, ε is −0.16 + 3.9i across c and 7.4 + 1.8i along c. Depending on the polarisation, it reflects 28% across c and 22% along c, a contrast of 6 points.", "Between 0.5 and 5 eV, a small sphere of it in water absorbs with its most prominent peak at 4.15 eV, where its cross-section for each volume is 49 μm² per μm³ and ε is −0.23 + 4.2i for the polarisation that absorbs most. The sphere's plasmon needs ε₁ near −3.5 and a small ε₂.", "From 0.3 eV, the lowest energy that is looked at, to 0.65 eV the crystal is hyperbolic: ε₁ is negative for one polarisation and positive for another, and in both larger in size than ε₂. The loss matters least at 0.40 eV, where ε is −33 + 12i across c and 7.8 + 0.58i along c. Its upper end is set by the negative ε₁, and just beyond it ε is −4.6 + 5.0i across c. The next widest such range is from 5.18 to 5.41 eV."]}, "run_times": {"this_property": ["r²SCAN single point with independent-particle optics (7 atoms, 800 k-points, 400-point k-mesh for the optics, 78 bands, k·p interpolation between the k-points): 79 s on 4 vCPUs (Intel Xeon)."]}}